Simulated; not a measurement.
{"formula": "K5AuPoO2", "space_group": "P4/mmm", "property": "effective masses", "method": {"name": "r²SCAN+rVV10 without spin–orbit coupling or phonons, as the bare bands' conductivity masses, averaged over each edge's carriers at 300 K", "program": "The DFT code and BoltzTraP2 26.3.1"}, "notes": ["A carrier's mass is the harmonic mean over directions.", "The distance to the next band is the least at one k-point, among the states within 0.1 eV of the edge.", "Spin–orbit coupling on its heavy atoms can change the masses markedly.", "The remaining notes are on the crystal's structure and ground state.", "Nearly all the compounds of Po from which the hull is built are copies of like elements' compounds, so a missing competing phase is likelier than usual.", "Without spin–orbit coupling, the gap in r²SCAN+rVV10 of a compound of Pb, Bi or Po can be far wider than the real one, as it is in PbTe and Bi₂Te₃.", "With spin–orbit coupling a gap in r²SCAN+rVV10 is usually too narrow, so it needn't be nearer the real one than the gap without."], "caution": "Some of these results are doubtful; see the notes after them.", "values": {"electron_mass_mₑ": 0.94, "electron_masses_by_direction_mₑ": {"in the ab plane": 0.82, "along c": 1.3}, "electron_density_of_states_mass_mₑ": 1.5, "effective_density_of_conduction_states_at_300_K_per_cm3": 4.4e+19, "conduction_bottom_at": "X", "distance_to_the_next_conduction_band_eV": 2.22, "hole_mass_mₑ": 3.1, "hole_masses_by_direction_mₑ": {"in the ab plane": 2.9, "along c": 3.5}, "hole_density_of_states_mass_mₑ": 4.4, "effective_density_of_valence_states_at_300_K_per_cm3": 2.3e+20, "valence_top_at": "Z", "distance_to_the_next_valence_band_eV": 0.0}, "structure": {"cell": {"a": 5.38, "c": 9.227}, "sites": [["K", "1a", 0, 0, 0], ["K", "4i", 0, 0.5, 0.265], ["Au", "1b", 0, 0, 0.5], ["Po", "1c", 0.5, 0.5, 0], ["O", "2g", 0, 0, 0.2833]], "relaxed_in": "r²SCAN+rVV10", "starting_structure": "a guess, made by putting other elements into another crystal's structure, with its cell estimated from like compounds, by learned potentials and a fit to DFT's volumes"}, "ground_state": {"method": "r²SCAN+rVV10", "program": "dft", "energy_above_hull_meV_per_atom": 0, "magnetic_order": "none"}, "notes_on_the_results": {"notes": ["Two bands meet at the valence top, to within 5 meV."], "on_the_method": {"known_error": "We have no test on bands as narrow as its holes', whose masses depend strongly on the functional, and whose real carriers often hop as small polarons."}}, "run_times": {"this_property": ["r²SCAN+rVV10 single point with band energies (9 atoms, 36 k-points, bands at 30 k-points): 14 s on 4 vCPUs (AMD EPYC).", "r²SCAN+rVV10 single point with band energies, 4 runs (9 atoms, 36 k-points): from 12 s to 20 s (both of those: bands at 320 k-points) on 16 vCPUs, summing to 64 s.", "BoltzTraP2, band interpolation and Boltzmann transport (9 atoms, 3 bands, 313 irreducible k-points): 4 s on 4 vCPUs (AMD EPYC).", "Together these used 18 vCPU-minutes."]}}